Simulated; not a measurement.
{"formula": "NaAlSi", "space_group": "P4/nmm", "property": "electron–phonon coupling and superconductivity", "method": {"name": "Harmonic phonons and their coupling to the electrons by linear response in r²SCAN, without spin–orbit coupling, and then the isotropic Eliashberg equations, with an assumed μ* of 0.13, the conventional value (arXiv:cond-mat/9604124), which we take at the phonons' root mean square energy", "program": "dft", "known_error": "In our tests on 39 superconductors it gave 0.3 to 5.5 times the measured transition temperature, and typically 1.3 times, on 20 its λ was typically 1.5 times the value inferred from experiment, and a few metals that hardly superconduct, or don't, got transitions of up to 12 K."}, "notes": ["The mesh of phonons stands for a supercell 12 Å wide. The electrons' smearing of 0.4 eV, with which the phonons were calculated, can hide a weak charge-density wave. For the sums over the Fermi surface, the phonons and their coupling were interpolated onto a much denser mesh.", "A transition temperature of zero means that none was found down to 0.1 K."], "caution": "Some of these results are doubtful; see the notes after them.", "structure": {"origin_choice": 2, "cell": {"a": 4.107, "c": 7.325}, "sites": [["Na", "2c", 0.25, 0.25, 0.3628], ["Al", "2a", 0.75, 0.25, 0], ["Si", "2c", 0.25, 0.25, 0.7918]], "relaxed_in": "r²SCAN", "starting_structure": "a measured one from the Crystallography Open Database"}, "values": {"electron_phonon_coupling_lambda": 0.31, "lambda_by_the_element_that_moves": {"Na": 0.1, "Al": 0.11, "Si": 0.11}, "three_lowest_branches_share_of_lambda_percent": 14, "most_strongly_coupled_share_of_the_zone_that_gives_half_of_lambda_percent": 5, "superconducting_temperature_K": 0.0, "superconducting_temperature_at_other_mu_star_K": {"0.10": 0.12, "0.16": 0}, "superconducting_temperature_anisotropic_K": 0.0, "sommerfeld_coefficient_with_phonon_enhancement_mJ_per_K2_per_mol_of_formula_units": 1.3, "states_of_both_spins_at_fermi_level_per_eV_per_atom": 0.14, "plasma_energy_eV": 1.6, "root_mean_square_fermi_speed_1e6_m_per_s": 0.38, "coupling_weighted_logarithmic_mean_phonon_energy_meV": 20, "coupling_weighted_root_mean_square_phonon_energy_meV": 26, "lambda_times_mean_square_phonon_energy_meV2": 200, "phonon_energy_below_which_half_of_lambda_lies_meV": 22, "highest_phonon_energy_meV": 52}, "measured": ["The measured superconducting critical temperature is 6.8 K, from the heat capacity, on a single crystal (Yamada et al., arXiv:2102.09782, 2021).", "The measured Sommerfeld coefficient is 2.17 mJ/K² per mole of formula units, from 2.2 to 7 K, from the heat capacity, on a single crystal (Yamada et al., arXiv:2102.09782, 2021).", "A measured coefficient includes the enhancement of the electrons' mass by phonons and by spin fluctuations.", "Measured: Sommerfeld coefficient 0.723 mJ/(K² mol of atoms) (from 2.2 to 7 K, from the heat capacity, on a single crystal).", "Measured: Sommerfeld coefficient 0.723 mJ/(K²·mol of atoms) (heat capacity).", "Measured: superconducting temperature 7 K (anti-PbFCl type)."], "ground_state": {"method": "r²SCAN", "program": "dft", "energy_above_hull_meV_per_atom": 0, "magnetic_order": "none"}, "notes_on_the_results": {"notes": ["The density of states is averaged over much less than 0.1 eV, and a mean over that range differs from it.", "With an eighth of the points on the mesh for the Fermi surface, λ comes out 4% lower. The full mesh's density of states is within 3% of the converged one. There were 2 runs, in which the phonons' mesh, the k-points and the Fermi surface's mesh stood for supercells of the following widths. At 11, 33 and 88 Å, the softest phonons depended much on their interpolation, and λ was 0.31. The run at 12, 37 and 99 Å gave this result. At q = (0.5, 0, 0.5) and q = (0.5, 0.5, 0.5) in the reciprocal axes of the cell that is given, where a distortion would double the primitive cell, the phonons are merely interpolated, so an instability there could be missed.", "The remaining notes are on the crystal's structure and ground state.", "The ground state's bands, in r²SCAN, touch or overlap only slightly, and that functional can close a real gap."]}, "run_times": {"this_property": ["r²SCAN single point, 2 runs (6 atoms): 4 s (64 k-points) and 6 s (720 k-points) on 4 vCPUs (AMD EPYC).", "r²SCAN relaxation (6 atoms, 294 k-points, 2 steps): 11 s on 4 vCPUs (Intel Xeon).", "r²SCAN DFPT electron–phonon coupling with its ground state, Boltzmann resistivity and Eliashberg equations, 2 runs (6 atoms): 11 min (486 k-points, 18-point q-mesh, 9,216-point fine k- and q-mesh) and 61 min (216 k-points, 8-point q-mesh, 4,096-point fine k- and q-mesh) on 16 vCPUs (AMD EPYC).", "Together these used 19 vCPU-hours."]}}